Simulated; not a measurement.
{"formula": "Ba3InB9O18", "space_group": "P6_3/m", "property": "Seebeck coefficient against doping and temperature", "of": {"carriers": "electrons"}, "method": {"name": "Boltzmann equation at a constant relaxation time, on HSE06's bands with spin–orbit coupling, as our own script fitted them to its levels and r²SCAN's", "program": "The DFT code and BoltzTraP2 26.3.1", "known_error": "In our only tests with gaps over 1 eV in r²SCAN, on three oxides and TiCoSb, whose gaps reach 2.2 eV, it fell short of all 14 measured coefficients, typically by a third. Our checks add no k-points between the lines that a note describes, so a value can occasionally be off by several times what they show, above all where many bands cross near an edge, as in a supercell."}, "notes": ["Each mass is that of one parabolic band with as many electrons and the same conductivity or Seebeck coefficient.", "The values without an axis are for grains of all orientations side by side.", "While one sign of carrier conducts, the coefficient depends on how the relaxation time changes with energy, and not on its length. The second set of values has scattering in proportion to the density of states, which in doped crystals missed measurements by more, nearly always falling short, and sometimes had the wrong sign.", "The highest power factor is sought among the dopings of 10¹⁷ to 10²¹ per cm³ that give the coefficient the carriers' own sign, and leave the Fermi level within 0.5 eV of the gap.", "Doping only moves the Fermi level in the static crystal's bands, which is crude at 10²¹ per cm³. Phonon drag and polarons are left out, and whether the crystal can be so doped or so heated isn't calculated.", "The remaining notes are on the crystal's structure and ground state.", "The gap in r²SCAN is typically 20 to 30% too narrow, by our tests."], "structure": {"cell": {"a": 7.169, "c": 16.518}, "sites": [["Ba", "2a", 0, 0, 0.25], ["Ba", "4f", "1/3", "2/3", 0.1276], ["In", "2b", 0, 0, 0], ["B", "6h", 0.4945, 0.1153, 0.25], ["B", "12i", 0.1672, 0.446, 0.5788], ["O", "6h", 0.0839, 0.4155, 0.25], ["O", "6h", 0.4567, 0.2899, 0.25], ["O", "12i", 0.0067, 0.2438, 0.5796], ["O", "12i", 0.1208, 0.6147, 0.5783]], "relaxed_in": "r²SCAN", "starting_structure": "a calculated one from the Materials Project"}, "values": {"net_doping_per_cm3": [1e+18, 1e+19, 1e+20, 1e+21], "seebeck_coefficient_microvolt_per_K": {"300 K": [-431, -239, null, -12], "600 K": [-521, -325, -144, -23], "900 K": [-573, -376, -187, -34]}, "seebeck_coefficient_with_scattering_by_density_of_states_microvolt_per_K": {"300 K": [-384, -194, null, 34], "600 K": [-468, -272, null, 42], "900 K": [-516, -319, -131, 33]}, "seebeck_coefficient_by_axis_microvolt_per_K": {"a": {"300 K": [-430, -237, -81, 4], "600 K": [-518, -322, -140, 2], "900 K": [-567, -369, -179, -9]}, "c": {"300 K": [null, null, null, null], "600 K": [-525, -329, null, null], "900 K": [null, null, null, null]}}, "conductivity_over_relaxation_time_1e18_per_ohm_m_s": {"300 K": [0.045, 0.44, 4.1, null], "600 K": [0.041, 0.41, null, null], "900 K": [0.036, 0.35, null, null]}, "conductivity_over_relaxation_time_by_axis_1e18_per_ohm_m_s": {"a": {"300 K": [0.038, 0.38, 3.5, 15], "600 K": [0.035, 0.34, 3.2, 13], "900 K": [0.029, 0.29, 2.7, 11]}, "c": {"300 K": [null, null, null, null], "600 K": [0.054, 0.54, null, null], "900 K": [null, null, null, null]}}, "fermi_level_above_the_conduction_band_bottom_eV": {"300 K": [-0.06, 0.0, 0.12, 0.42], "600 K": [-0.19, -0.06, 0.09, 0.4], "900 K": [-0.33, -0.15, 0.05, 0.36]}, "conductivity_mass_in_electron_masses": {"300 K": [0.63, 0.64, 0.68, null], "600 K": [0.68, 0.69, null, null], "900 K": [0.79, 0.8, null, null]}, "seebeck_mass_in_electron_masses": {"300 K": [0.62, 0.62, null, null], "600 K": [0.62, 0.62, 0.62, null], "900 K": [0.62, 0.62, 0.61, 0.38]}, "highest_power_factor_over_relaxation_time_1e10_W_per_m_K2_s": {"300 K": null, "600 K": null, "900 K": null}, "doping_at_that_power_factor_per_cm3": {"300 K": null, "600 K": null, "900 K": null}, "seebeck_coefficient_at_that_power_factor_microvolt_per_K": {"300 K": null, "600 K": null, "900 K": null}, "gap_of_these_bands_eV": 6.78}, "ground_state": {"method": "r²SCAN", "program": "dft", "energy_above_hull_meV_per_atom": 4, "magnetic_order": "none"}, "notes_on_the_results": {"notes": ["The bands are r²SCAN's, corrected by a fit to HSE06's own levels at 15 k-points. Near the edges the fit misses a point that is left out of it by about 6 meV, on average.", "The bands have a gap of 6.78 eV, against a gap of 5.65 eV in r²SCAN with spin–orbit coupling.", "The sums count the calculated bands' states within 1.2 eV of the band edges, with BoltzTraP2's limit on the Fermi function's argument (fd._FD_XMAX) set to 60. For the second set, our script finds the mean squared velocity at each energy in bins of 0.005 meV, on up to eight randomly shifted k-meshes.", "BoltzTraP2 interpolated the bands from 77 k-points that symmetry leaves distinct, and misses further points near the edges by about 3 meV. The crystal's lattice planes lie up to 16.5 Å apart, so each k-point near a band edge was put on a line of 12 across the zone, at right angles to those planes. As a check, the sums were repeated with lines of half as many, and with a Fourier series that is smoother from one line to the next, each time with other random shifts. That changes the given tables of Seebeck coefficients and conductivities by 5% or less, with a coefficient's size taken as at least 86 μV/K and at most 500. Any that it changes by over 5%, or doesn't give, is null, as is an axis's coefficient wherever its conductivity is. So is any mass or power factor that rests on one, or itself changes by over 10%, or whose best doping isn't settled."]}, "run_times": {"this_property": ["r²SCAN+SOC single point with band energies, 4 runs (62 atoms, 32 k-points): from 27 s (bands at 9 k-points) to 3.0 min (bands at 43 k-points) on 16 vCPUs, summing to 6.0 min.", "Gaussian-process model of a hybrid's correction to the bands, 3 runs: 1 s each on 4 vCPUs (AMD EPYC), summing to 3 s.", "HSE06+SOC single point with band energies, 2 runs (62 atoms, 9 k-points, bands at 6 k-points, light settings): 26 to 34 min each on 8 vCPUs (Intel Xeon).", "r²SCAN+SOC single point with band energies, 2 runs (62 atoms, 32 k-points): 98 s (bands at 30 k-points) and 3.9 min (bands at 29 k-points) on 16 vCPUs (Intel Xeon).", "BoltzTraP2, band interpolation and Boltzmann transport, 3 runs (62 atoms, 34 bands): from 20 s (77 irreducible k-points) to 31 s (44 irreducible k-points) on 4 vCPUs (AMD EPYC), summing to 71 s.", "Together these used 11 vCPU-hours."]}}